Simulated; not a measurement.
{"formula": "HfSeS", "space_group": "P3m1", "property": "Seebeck coefficient against doping and temperature", "of": {"carriers": "electrons"}, "method": {"name": "Boltzmann equation at a constant relaxation time, on HSE06's bands with spin–orbit coupling, as our own script fitted them to its levels and r²SCAN's", "program": "The DFT code and BoltzTraP2 26.3.1", "known_error": "In our tests on 16 doped crystals with gaps under 1 eV in r²SCAN, it missed 66 measured coefficients by 20 μV/K in the median, and nine in ten by under 70."}, "notes": ["BoltzTraP2 interpolated the bands from 471 k-points that symmetry leaves distinct, and misses further points near the edges by about 1 meV.", "Each mass is that of one parabolic band with as many electrons and the same conductivity or Seebeck coefficient.", "The values without an axis are for grains of all orientations side by side.", "While one sign of carrier conducts, the coefficient depends on how the relaxation time changes with energy, and not on its length. The second set of values has scattering in proportion to the density of states, which in doped crystals missed measurements by more, nearly always falling short, and sometimes had the wrong sign.", "Doping only moves the Fermi level in the static crystal's bands, which is crude at 10²¹ per cm³. Phonon drag and polarons are left out, and whether the crystal can be so doped or so heated isn't calculated.", "The remaining notes are on the crystal's structure and ground state.", "With spin–orbit coupling a gap in r²SCAN+rVV10 is usually too narrow, so it needn't be nearer the real one than the gap without."], "caution": "Some of these results are doubtful; see the notes after them.", "values": {"net_doping_per_cm3": [1e+18, 1e+19, 1e+20, 1e+21], "seebeck_coefficient_microvolt_per_K": {"300 K": [-596, -399, -212, -80], "600 K": [-700, -502, -307, -132], "900 K": [-744, -552, -355, -167]}, "seebeck_coefficient_with_scattering_by_density_of_states_microvolt_per_K": {"300 K": [-531, -335, -153, -54], "600 K": [-637, -440, -248, -103], "900 K": [-669, -504, -310, -141]}, "seebeck_coefficient_by_axis_microvolt_per_K": {"a": {"300 K": [-599, -402, -215, -82], "600 K": [-703, -505, -310, -134], "900 K": [-747, -555, -358, -168]}, "c": {"300 K": [-564, -366, -176, -31], "600 K": [-641, -443, -247, -73], "900 K": [-671, -488, -291, -108]}}, "conductivity_over_relaxation_time_1e18_per_ohm_m_s": {"300 K": [0.049, 0.48, 4.8, 46], "600 K": [0.047, 0.47, 4.6, 45], "900 K": [0.045, 0.45, 4.5, 44]}, "conductivity_over_relaxation_time_by_axis_1e18_per_ohm_m_s": {"a": {"300 K": [0.067, 0.67, 6.7, 66], "600 K": [0.066, 0.66, 6.6, 65], "900 K": [0.066, 0.65, 6.5, 64]}, "c": {"300 K": [0.011, 0.11, 1.0, 5.0], "600 K": [0.0075, 0.074, 0.7, 4.3], "900 K": [0.0054, 0.054, 0.52, 3.7]}}, "undoped_seebeck_coefficient_microvolt_per_K": {"900 K": 4}, "undoped_seebeck_coefficient_with_scattering_by_density_of_states_microvolt_per_K": {"900 K": 545}, "undoped_seebeck_coefficient_by_axis_microvolt_per_K": {"a": {"900 K": -29}, "c": {"900 K": 448}}, "undoped_conductivity_over_relaxation_time_1e18_per_ohm_m_s": {"900 K": 0.0052}, "undoped_conductivity_over_relaxation_time_by_axis_1e18_per_ohm_m_s": {"a": {"900 K": 0.0073}, "c": {"900 K": 0.0011}}, "undoped_carriers_of_each_sign_per_cm3": {"900 K": 5.3e+16}, "fermi_level_above_the_conduction_band_bottom_eV": {"300 K": [-0.11, -0.05, 0.02, 0.15], "600 K": [-0.28, -0.16, -0.04, 0.13], "900 K": [-0.48, -0.3, -0.12, 0.1]}, "conductivity_mass_in_electron_masses": {"300 K": [0.58, 0.58, 0.59, 0.61], "600 K": [0.6, 0.6, 0.61, 0.63], "900 K": [0.62, 0.62, 0.63, 0.64]}, "seebeck_mass_in_electron_masses": {"300 K": [2.2, 2.2, 2.3, 2.8], "600 K": [2.5, 2.5, 2.5, 2.5], "900 K": [2.4, 2.4, 2.4, 2.4]}, "highest_power_factor_over_relaxation_time_1e10_W_per_m_K2_s": {"300 K": 30, "600 K": 79, "900 K": 120}, "doping_at_that_power_factor_per_cm3": {"300 K": 7e+20, "600 K": 8e+20, "900 K": 1e+21}, "seebeck_coefficient_at_that_power_factor_microvolt_per_K": {"300 K": -94, "600 K": -145, "900 K": -167}, "with_a_coefficient_of_at_least_100_microvolt_per_K": {"highest_power_factor_over_relaxation_time_1e10_W_per_m_K2_s": {"300 K": 30}, "doping_at_that_power_factor_per_cm3": {"300 K": 6e+20}, "seebeck_coefficient_at_that_power_factor_microvolt_per_K": {"300 K": -102}}, "gap_of_these_bands_eV": 1.28}, "structure": {"cell": {"a": 3.69, "c": 6.051}, "sites": [["Hf", "1a", 0, 0, 0], ["Se", "1b", "1/3", "2/3", 0.2655], ["S", "1c", "2/3", "1/3", 0.7708]], "relaxed_in": "r²SCAN+rVV10", "starting_structure": "a calculated one from the Materials Project"}, "ground_state": {"method": "r²SCAN+rVV10", "program": "dft", "energy_above_hull_meV_per_atom": 2, "magnetic_order": "none"}, "notes_on_the_results": {"notes": ["The bands are r²SCAN's, corrected by a fit to HSE06's own levels at 62 k-points. Near the edges the fit misses a point that is left out of it by about 2 meV, on average.", "The bands have a gap of 1.28 eV, against a gap of 0.89 eV in r²SCAN with spin–orbit coupling.", "Within 0.3 eV of their bottom, the conduction bands have minima at L (3 valleys). Valleys with a barrier of under 15 meV between them count as one.", "At 900 K and light doping, the undoped crystal's own electrons and holes shrink the second set's values, which then hang on the gap.", "The undoped values hang on the gap, and the coefficient above all on the assumption that electrons and holes have the same relaxation time. At 900 K they hold only for a perfect crystal, since a real one's defects can outnumber so few carriers. At 300 and 600 K the gap is too wide for the sums to give them.", "The highest power factor is sought among the dopings of 10¹⁷ to 10²¹ per cm³ that give the coefficient the carriers' own sign, and leave the Fermi level within 0.5 eV of the gap. At 900 K it is still rising at one of those limits. At 300 K its coefficient is under 100 μV/K in size, so the carriers' own conduction of heat would leave a poor thermoelectric.", "The remaining notes are on the crystal's structure and ground state.", "At its size, the gap in r²SCAN+rVV10 is typically 20 to 40% too narrow, by our tests, and can be under half the real one."]}, "run_times": {"this_property": ["r²SCAN single point, 2 runs (3 atoms): 4 s (144 k-points) and 9 s (600 k-points) on 4 vCPUs (AMD EPYC).", "r²SCAN single point with band energies, 2 runs (3 atoms, 144 k-points): 7 s (bands at 41 k-points) and 9 s (bands at 125 k-points) on 4 vCPUs (AMD EPYC).", "r²SCAN+SOC single point with band energies, 4 runs (3 atoms, 144 k-points): from 9 s (bands at 11 k-points) to 16 s (bands at 72 k-points) on 4 vCPUs, summing to 48 s.", "r²SCAN+SOC single point with band energies, 2 runs (3 atoms, 144 k-points): 7 s (bands at 183 k-points) and 13 s (bands at 221 k-points) on 16 vCPUs (AMD EPYC).", "Gaussian-process model of a hybrid's correction to the bands, 3 runs: 1 to 2 s each on 4 vCPUs (AMD EPYC), summing to 4 s.", "HSE06+SOC single point with band energies, 2 runs (3 atoms, 144 k-points, light settings): 68 s (bands at 21 k-points) and 68 s (bands at 17 k-points) on 16 vCPUs (AMD EPYC).", "BoltzTraP2, band interpolation and Boltzmann transport (3 atoms, 10 bands, 471 irreducible k-points): 12 s on 4 vCPUs (AMD EPYC).", "BoltzTraP2, band interpolation and search for valleys (3 atoms, 10 bands, 471 irreducible k-points): 7 s on 4 vCPUs (AMD EPYC).", "Together these used 48 vCPU-minutes."]}}